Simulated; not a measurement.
{"formula": "BaPuCl6", "space_group": "R-3", "property": "relaxed structure and formation energy", "method": {"name": "r²SCAN+rVV10", "program": "dft", "known_error": "On compounds of Pa to Cm in our tests, with or without rVV10, it missed over 50 measured formation enthalpies by 0.07 to 0.08 eV per atom and 147 volumes by 2.2% on average."}, "notes": ["A learned potential took the relaxation's first steps, and DFT finished it. No distortion of lower symmetry was looked for, except any that an order of spins or orbitals brings, so the crystal may be unstable against one.", "The values with spin–orbit coupling rest on a further run, with no atom moved and the spins started along c. All the others leave it out. With Pa to Cm we haven't tested the coupling's effect on the formation energy against measurement, and it can differ much between functionals and between programs.", "The hull is built from a list of measured and predicted phases of these elements, in the same method. Most of those were relaxed by a learned potential and then loosely by DFT, which in a few left the potential's cell as it was.", "In our tests the cohesive energies of Th to Cm missed by up to 1 eV per atom.", "The density takes Pu's mass number as 244.", "The formation energy is relative to bcc Ba, distorted δ-Pu (not its usual form, antiferromagnetic in r²SCAN+rVV10, unlike the real metal) and Cl₂ molecules.", "Our list of phases has no other structure of this formula, so none was compared.", "A partly filled 5f shell has several states in r²SCAN, and a calculation can end in one that is up to 0.1 eV per atom above the lowest, with another gap and another ranking of the magnetic orders.", "The moments on plutonium are the spins alone, without the orbital moment, which opposes the spin and is usually as large or larger. The real moments on plutonium, and their order, may be quite different, or they may vanish.", "Plutonium has no stable isotope, so this crystal is radioactive.", "r²SCAN+rVV10 can choose the wrong magnetic order, or give one to a crystal that really has none."], "caution": "Some of these results are doubtful; see the notes after them.", "values": {"formation_energy_eV_per_atom": -2.425, "energy_above_hull_meV_per_atom": 56, "cohesive_energy_eV_per_atom": 4.15, "band_gap_eV": 1.19, "gap_is_direct": false, "least_direct_gap_eV": 1.27, "density_g_per_cm3": 3.89, "volume_Å3_per_atom": 31.72, "magnetic_order": "ferromagnetic", "kind_of_order_is_decided_in_this_method": false, "net_moment_μB_per_formula_unit": 4.0, "formation_energy_with_spin_orbit_eV_per_atom": -2.443, "band_gap_with_spin_orbit_eV": 1.28, "dimensions_of_bonding": 3, "is_polar": false, "nearest_neighbours_Å": {"Pu–Cl": 2.6, "Ba–Cl": 3.08}, "neighbours": {"Ba": "6 Cl at 3.08 Å [BaCl₆ octahedron]", "Pu": "6 Cl at 2.60 Å [PuCl₆ octahedron]", "Cl": "1 Pu at 2.60 Å and 1 Ba at 3.08 Å"}, "lowest_mixture_of_other_formulas": [{"formula": "PuCl4", "space_group": "C2/c", "share_of_atoms": 0.625, "formation_energy_eV_per_atom": -2.151, "structure_is_by_analogy": true}, {"formula": "BaCl2", "space_group": "Pnma", "share_of_atoms": 0.375, "formation_energy_eV_per_atom": -3.03, "structure_is_from": "the Materials Project"}], "energy_above_that_mixture_meV_per_atom": 56}, "structure": {"cell": {"a": 6.695, "c": 19.609}, "sites": [["Ba", "3a", 0, 0, 0], ["Pu", "3b", 0, 0, 0.5], ["Cl", "18f", -0.0002, 0.3814, 0.0878]], "relaxed_in": "r²SCAN+rVV10", "before_relaxation": {"source": "a calculated one from the Open Quantum Materials Database", "space_group": "R-3", "cell": {"a": 6.875, "c": 19.413}, "sites": [["Ba", "3a", 0, 0, 0], ["Pu", "3b", 0, 0, 0.5], ["Cl", "18f", 0.0086, 0.3773, 0.0898]]}}, "notes_on_the_results": {"notes": ["The lowest orders that were compared lie within 1 meV per magnetic atom of each other, so in this method the crystal would order only below about 10 K, if at all, unless other pairs of spins couple more strongly.", "Through its 6 Cl, Ba shares corners with 6 Pu. Through its 6 Cl, Pu shares corners with 6 Ba.", "The magnetic order is undecided, since the lowest states are too close to rank with confidence.", "The gap depends on the order: in r²SCAN+rVV10 and on the same k-points, another state, with opposed spins and no net moment, has a gap that is 0.10 eV wider.", "The band gap is indirect, from Γ to the zone-boundary point k = (0, 0, 1.5). Both edges of the gap belong to the majority spin. The least direct gap within one spin lies at Γ. r²SCAN puts the filled 5f levels of plutonium too high and the empty ones too low, so the real gap may be much wider than r²SCAN's, as it was by 1.5 to 2 eV in our tests of three dioxides. Here k is in the reciprocal axes of the conventional cell."]}, "run_times": {"relaxation_and_ground_state": ["The learned potential PET-OMat, first guess at the structure, which DFT may not use (8 atoms): 12 s on 4 vCPUs (AMD EPYC).", "r²SCAN+rVV10 single point, 4 runs (spin-polarised): from 41 s (8 atoms, 25 k-points, light settings) to 1.8 min (8 atoms, 50 k-points) on 4 vCPUs (Intel Xeon), summing to 4.2 min.", "r²SCAN+rVV10 single point, 4 runs (spin-polarised): from 14 s (16 atoms, 16 k-points, light settings) to 32 s (16 atoms, 98 k-points) on 16 vCPUs (AMD EPYC), summing to 85 s.", "r²SCAN+rVV10 relaxation (8 atoms, 50 k-points, spin-polarised, 7 steps): 77 s on 16 vCPUs (AMD EPYC).", "r²SCAN+rVV10 single point with band energies, 2 runs (8 atoms, 196 k-points, spin-polarised): 31 s (bands at 6 k-points) and 38 s (bands at 40 k-points) on 16 vCPUs (Intel Xeon).", "r²SCAN+rVV10 single point with band energies (8 atoms, 25 k-points, bands at 11 k-points, spin-polarised): 85 s on 4 vCPUs (Intel Xeon).", "r²SCAN+rVV10+SOC single point with band energies (8 atoms, 25 k-points, bands at 11 k-points): 33 s on 16 vCPUs (AMD EPYC).", "Together these used 94 vCPU-minutes."]}}